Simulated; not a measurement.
{"formula": "NaCa4(BO3)3", "space_group": "Ama2", "property": "effective masses", "method": {"name": "r²SCAN without spin–orbit coupling or phonons, as the bare bands' conductivity masses, averaged over each edge's carriers at 300 K", "program": "The DFT code and BoltzTraP2 26.3.1", "known_error": "We have no test on bands as narrow as its holes', whose masses depend strongly on the functional, and whose real carriers often hop as small polarons, while in our tests the electrons' masses of 12 semiconductors were 8% off HSE06's."}, "notes": ["A carrier's mass is the harmonic mean over directions.", "The distance to the next band is the least at one k-point, among the states within 0.1 eV of the edge.", "Coordinates of k are in the reciprocal axes of the conventional cell.", "The remaining notes are on the crystal's structure and ground state.", "The gap in r²SCAN is typically 20 to 30% too narrow, by our tests."], "values": {"electron_mass_mₑ": 0.59, "electron_masses_by_direction_mₑ": {"along b": 0.52, "along a": 0.58, "along c": 0.68}, "electron_density_of_states_mass_mₑ": 0.58, "effective_density_of_conduction_states_at_300_K_per_cm3": 1.1e+19, "conduction_bottom_at": "Γ", "distance_to_the_next_conduction_band_eV": 0.99, "hole_mass_mₑ": 8.5, "hole_masses_by_direction_mₑ": {"along a": 3.5, "along c": 24, "along b": 46}, "hole_density_of_states_mass_mₑ": 9.1, "effective_density_of_valence_states_at_300_K_per_cm3": 6.9e+20, "valence_top_at": "zone-boundary point k = (0, 1, 0)", "distance_to_the_next_valence_band_eV": 0.01}, "structure": {"cell": {"a": 10.655, "b": 11.205, "c": 6.469}, "sites": [["Na", "4b", 0.25, 0.0727, 0.0051], ["Ca", "4a", 0, 0, 0.4318], ["Ca", "4b", 0.25, 0.3497, 0.205], ["Ca", "8c", 0.0282, 0.2861, 0.5719], ["B", "4a", 0, 0, 0.8558], ["B", "4b", 0.25, 0.1217, 0.4189], ["B", "4b", 0.25, 0.3286, 0.7792], ["O", "4a", 0, 0, 0.0672], ["O", "4b", 0.25, 0.0458, 0.5828], ["O", "4b", 0.25, 0.3602, 0.5744], ["O", "8c", 0.0284, 0.3964, 0.2506], ["O", "8c", 0.1389, 0.161, 0.3255], ["O", "8c", 0.1386, 0.3107, 0.885]], "relaxed_in": "r²SCAN", "starting_structure": "a measured one from the Crystallography Open Database"}, "ground_state": {"method": "r²SCAN", "program": "dft", "energy_above_hull_meV_per_atom": 3, "magnetic_order": "none"}, "run_times": {"this_property": ["r²SCAN single point with band energies, 5 runs (34 atoms, 24 k-points): from 19 s (bands at 35 k-points) to 2.5 min (bands at 320 k-points) on 16 vCPUs (AMD EPYC), summing to 6.6 min.", "BoltzTraP2, band interpolation and Boltzmann transport (34 atoms, 5 bands, 346 irreducible k-points): 4 s on 4 vCPUs (Intel Xeon).", "Together these used 1.8 vCPU-hours."]}}